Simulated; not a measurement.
{"step": "Rh(acac)(CO)2* → Rh(acac)(CO)* + CO*", "covered_by": "B*, 20 in the cell, or 11.2 a nm²", "abbreviations": {"acac": "acetylacetonate, C5H7O2"}, "face": "Rh(211)", "about": "Part of a network of reactions for the thermal atomic layer deposition of Rh on itself. The slab was cut from the crystal at rev-vdW-DF2's lattice (a = 3.811 Å), and is 8.4 Å thick, with its lowest 50% of atoms held. It has (111) terraces three atoms wide, between (100) steps. In rev-vdW-DF2's tests of this slab with Cl, CO and an adatom, a finer k-mesh than the energies' moved an energy of adsorption by up to 0.02 eV (1.3%), a wider cell (where the site was the same) by 0.006 eV (0.4%), and more held layers by 0.03 eV (1.7%), where the percentages are of those energies' mean size. The clean slab has no moment in rev-vdW-DF2, but r²SCAN+rVV10 has a magnetic state that is 2 meV an atom lower, which isn't used.", "method": "Plane-wave PAW DFT in our DFT code. rev-vdW-DF2 made the structures and vibrations, from starts that learned potentials proposed, and r²SCAN+rVV10, optB88-vdW and RPBE are single points on those structures. optB88-vdW is close kin to rev-vdW-DF2, so their agreement shows little. RPBE has no dispersion, so it binds large fragments too weakly, to the slab and to each other. A star marks what is adsorbed. Energies are electronic, with no zero-point energy unless they say so. PET-MAD ran with D3 dispersion. The slab is Rh120, with its lowest 60 atoms held, in a cell of 1.78 nm² by 27.5 Å, with a dipole correction. Its k-mesh is 2×2 shifted for structures and 2×2 shifted for energies, which are extrapolated from a Gaussian smearing of 0.2 eV. Each energy had a search for lower electronic states. rev-vdW-DF2's also tested for a magnet, and the other methods have spin only where it found one. In a bond or a structure the slab's atoms are marked (s) and the layer's (l), and z is from the slab's highest atom under the layer alone. Atoms count as bonded within 1.22 times the sum of their covalent radii plus 0.1 Å, and hollows of different stacking aren't told apart. Wavenumbers are with the slab held still, so by the reduced mass the stretch of a bond to one of its atoms is too low, by up to about half where that atom is much the lighter. The layer is held still too, so the stretch of a heavy atom's bond to one of its light atoms can be several times too low. The layer serves as the surface. Its atoms stay near their places in the lowest arrangement found in which all touch the slab, and none of the slab's moves by over about 1.8 Å. Each energy is taken against that layer alone. Whatever the equation names is added to the whole layer. Whether such a layer would form, or last at a process's temperature, isn't tested here. Each reactant and product is at its lowest found, in a cell of its own with the whole layer.", "the_layer_alone_in_rev-vdW-DF2": {"copies_by_their_bonds": {"B to 5 Rh": 11, "B to 6 Rh": 6, "B to 7 Rh": 2, "B to 3 Rh": 1}, "contacts_of_bonding_length_between_copies": {"B–B": 2}, "copies_under_a_slab_atom": 9, "it_rebuilds_the_face": "It moves atoms of the slab by up to about 1.6 Å."}, "search": "The learned potential PET-MAD began 18 scans and 40 guesses with the bonds half made, and refined the lowest. DFT tried 3 of its lowest paths, and a lower one may exist. Moves between sites are taken to be faster than the step.", "known_errors": ["Against 15 barriers of small molecules on Ru, Rh, Ir and NiAl, derived from measurements (three are those of functionals that match molecular beams, one of them RPBE), the mean absolute error was 0.41 eV (46% of the mean size) in rev-vdW-DF2, 0.50 (55%) in r²SCAN+rVV10, 0.35 (39%) in optB88-vdW and 0.16 (18%) in RPBE. On average rev-vdW-DF2 put the 7 from the gas 0.56 eV (77%) too low, the 5 splittings on the surface 0.29 eV (31%) too low and the 3 recombinations 0.28 eV (22%) too high. In rev-vdW-DF2, 29 differences between them of over 0.2 eV (0.87 on average) were 58% off, and 86% had the right sign. So rev-vdW-DF2 missed our pass mark (0.2 eV and 25%, with differences under 50% off and 85% right in sign). RPBE met it. Trends between faces are barely tested. No measured case had a halogen, a precursor or a large ligand, or was on Mo or a silicide.", "In all 26 whole reactions that were checked against tabulated enthalpies (of metal halides, carbonyls and RuO₄), all four methods put the way from the gaseous precursor to the film too far uphill, by a mean 1.6 to 1.9 eV a molecule (47% to 57% of the mean size). Their spread doesn't show this error, and how it's shared among the steps is unknown.", "That check is of clean faces. Among spectators only two values were checked, water's binding among O on Ru and CO's barrier to burning among O on Rh (with 0.44 of a layer, against the measured 0.5), and the mean absolute error was 0.18 eV (20% of the mean size) in rev-vdW-DF2, 0.33 (37%) in r²SCAN+rVV10, 0.18 (21%) in optB88-vdW and 0.27 (30%) in RPBE. These are too few for a pass.", "A lower arrangement may exist. A fragment that is no step's reactant has seldom had such a start.", "Of 161 random states and tops on covered faces, a search twice as long from another seed found one lower by over 0.1 eV for 29 (18%), by 1.12 eV at most, and only a higher one for 25. It found one for 1 of the 2 that had none.", "In 14 random cases with no spin in the narrower cells, VASP's r²SCAN+rVV10 gave the saddles' heights over their two ends within 0.008 eV of this program's on average (1.0% of their mean size), and 0.04 eV at worst."], "outcome": "The top is a saddle that was converged on DFT's forces, with a negative curvature along its mode. DFT relaxations from its two sides gave the structures before and after it. Those could stop at 0.05 eV/Å, so either may be a shelf and no true minimum.", "top_above_the_reactants_eV": {"covered": {"rev-vdW-DF2": 0.18, "r²SCAN+rVV10": 0.17, "optB88-vdW": 0.17, "RPBE": 0.16, "range": "0.02 eV, 12% of their mean size (0.01 eV without RPBE)"}, "clean": {"rev-vdW-DF2": 0.12, "r²SCAN+rVV10": 0.13, "optB88-vdW": 0.11, "RPBE": 0.07}}, "top_above_the_free_molecule_eV": {"covered": {"rev-vdW-DF2": -3.19, "r²SCAN+rVV10": -3.69, "optB88-vdW": -3.19, "RPBE": -1.02, "range": "2.67 eV, 96% of their mean size (0.50 eV without RPBE)", "signs": "agree"}, "clean": {"rev-vdW-DF2": -4.0, "r²SCAN+rVV10": -4.64, "optB88-vdW": -3.97, "RPBE": -1.61}}, "rise_of_the_top_from_the_clean_face_eV": {"rev-vdW-DF2": 0.81, "r²SCAN+rVV10": 0.95, "optB88-vdW": 0.78, "RPBE": 0.59, "range": "0.36 eV, 46% of their mean size (0.17 eV without RPBE)", "signs": "agree"}, "rates": {"about": "By transition-state theory, at kT/h over the highest in free energy of the top and the two sides, with no tunnelling, diffusion or count of equivalent paths. Where two fragments meet, a constant is per site, and is to be multiplied by both coverages. The adsorbate's atoms vibrate harmonically on a rigid slab, with imaginary modes and those under 50 cm⁻¹ raised to that, which understates the entropy of what is loosely bound. They leave out the layer's own vibrations and the entropy of its arrangements. The products apart have no energy here, so no rise to them is counted.", "°C": [200, 300, 400], "forward": {"rev-vdW-DF2_zero_point_change_to_the_top_eV": -0.03, "rev-vdW-DF2_prefactor_over_the_top_at_300_°C_per_s": "9.2e+12", "log10_rate_constant_per_s": {"rev-vdW-DF2": [11.3, 11.7, 11.9], "r²SCAN+rVV10": [11.4, 11.7, 11.9], "optB88-vdW": [11.4, 11.7, 11.9], "RPBE": [11.5, 11.8, 12.0], "range": [0.2, 0.1, 0.1], "range_without_RPBE": [0.1, 0.0, 0.0]}}, "from_the_gas": {"about": "Of an ideal gas that is trapped at every collision, and then either leaves or takes this step, on 15 sites a nm².", "collisions_per_site_and_s_at_10_Pa": [5000.0, 4600.0, 4200.0], "log10_chance_per_collision": {"rev-vdW-DF2": [0.0, 0.0, 0.0], "r²SCAN+rVV10": [0.0, 0.0, 0.0], "optB88-vdW": [0.0, 0.0, 0.0], "RPBE": [0.0, 0.0, 0.0], "range": [0.0, 0.0, 0.0], "range_without_RPBE": [0.0, 0.0, 0.0]}}}, "in_rev-vdW-DF2": {"apart": {"Rh(acac)(CO)2*": "Rh to 1 B and 2 Rh; C to 1 Rh (×3)"}, "along_the_path": {"before": {"eV_against_the_top_on_the_structures_mesh": -0.17, "parting_Rh1–C18_Å": 2.1, "bonded": "Rh to 1 B and 2 Rh; C to 1 Rh (×3)"}, "top": {"eV_against_the_top_on_the_structures_mesh": 0.0, "parting_Rh1–C18_Å": 2.77, "bonded": "Rh to 1 B and 2 Rh; C to 1 Rh (×3)"}, "after": {"eV_against_the_top_on_the_structures_mesh": -0.28, "parting_Rh1–C18_Å": 3.52, "bonded": "Rh to 1 B and 2 Rh; C to 1 Rh (×2); C to 3 Rh"}}, "at_the_top": {"bonds_to_the_slab_Å": {"Rh1–B(l)": [2.0], "Rh1–Rh(s)": [2.67, 2.7], "C8–Rh(s)": [2.29], "C16–Rh(s)": [1.97], "C18–Rh(s)": [1.88]}, "own_bonds_Å": {"C2–C6": 1.5, "Rh1–O7": 2.08, "C6–O7": 1.27, "C6–C8": 1.45, "C8–C10": 1.45, "C10–C11": 1.5, "Rh1–O15": 2.07, "C10–O15": 1.27, "Rh1–C16": 2.03, "C16–O17": 1.18, "C18–O19": 1.16}, "bader_charge_e": -0.43, "bader_charges_e": {"Rh1": 0.46, "C2": 0.01, "C6": 0.77, "O7": -1.06, "C8": -0.14, "C10": 0.79, "C11": 0.01, "O15": -1.07, "C16": 0.83, "O17": -1.08, "C18": 0.88, "O19": -1.1}, "work_function_eV": {"the_layer_alone": 5.22, "with_it": 4.96}, "wavenumbers_cm-1": "115i 32 55 58 70 79 95 98 133 145 154 165 174 211 220 247 250 268 280 365 393 398 424 429 442 473 504 577 590 661 828 902 908 975 987 995 1001 1161 1208 1335 1339 1359 1391 1398 1414 1420 1451 1483 1842 1932 2922 2926 2986 2992 3026 3031 3041", "structure_Å": "Rh1 0.00 0.00 1.19; C2 3.98 -1.23 2.29; H3 3.83 -2.27 1.94; H4 4.92 -0.84 1.88; H5 4.05 -1.25 3.39; C6 2.79 -0.39 1.91; O7 1.65 -0.92 2.07; C8 3.01 0.99 1.53; H9 4.05 1.33 1.64; C10 2.03 2.02 1.80; C11 2.49 3.38 2.24; H12 2.57 3.37 3.34; H13 1.76 4.14 1.94; H14 3.48 3.62 1.82; O15 0.77 1.81 1.81; C16 -1.05 -1.72 1.41; O17 -1.35 -2.29 2.40; C18 -2.31 1.54 1.15; O19 -2.62 1.79 2.24; Rh(s) -1.79 1.00 -0.57; Rh(s) -1.21 -1.62 -0.55; B(l) 0.32 0.04 -0.78; Rh(s) 2.62 0.47 -0.67"}}, "notes": ["Rh(acac)(CO)2* is bound differently on the clean face (Rh to 5 Rh; C to 1 Rh (×4); O to 1 Rh), so the two faces' values are of unlike states.", "The two faces' tops are bound in unlike ways, so their difference includes a change of path."], "doubts": ["Some of these results are doubtful; see the notes after them."], "notes_on_the_results": {"doubts": ["Rh(acac)(CO)2* moves an atom of the slab or the layer by 0.94 Å, so it doesn't simply lie on the face as that was cut.", "In rev-vdW-DF2 1 of 4 starts of Rh(acac)(CO)2* on the clean face didn't stay as they were. The lowest of those became Rh(CO)2* + acac*, 0.12 eV above the given state, which may be short-lived.", "The top moves an atom of the slab or the layer by 0.92 Å, so it doesn't simply lie on the face as that was cut."]}, "run_times": ["a search for a fragment's layers with the learned potential PET-MAD (162 atoms): 10,032 s on 16 vCPUs (AMD EPYC).", "anneals by molecular dynamics, and relaxations with a learned potential, and not DFT (140 atoms): 76 s on one shared H100.", "relaxations with a learned potential, and not DFT (140 atoms): 1 s on one shared H100.", "rev-vdW-DF2 relaxation of a slab in our DFT code, 5 runs (140 atoms): 194 to 371 s each on 16 vCPUs (AMD EPYC).", "rev-vdW-DF2 single point on a slab in our DFT code, with a search for lower electronic states, 4 runs (140 to 159 atoms): 91 to 1,716 s each on 16 vCPUs (AMD EPYC, Intel Xeon).", "a search for a fragment's poses with the learned potential PET-MAD (159 atoms): 4,539 s on 16 vCPUs (Intel Xeon).", "a search for a step's saddles with the learned potential PET-MAD (159 atoms): 1,067 s on 16 vCPUs (AMD EPYC).", "rev-vdW-DF2 search for a saddle and its ends in our DFT code, with the learned potential PET-MAD choosing the steps (159 atoms): 5,735 s on 16 vCPUs (Intel Xeon).", "r²SCAN+rVV10 single point on a slab in our DFT code, with a search for lower electronic states, 2 runs (140 to 159 atoms): 443 to 618 s each on 16 vCPUs (AMD EPYC, Intel Xeon).", "optB88-vdW single point on a slab in our DFT code, with a search for lower electronic states, 2 runs (140 to 159 atoms): 124 to 731 s each on 16 vCPUs (AMD EPYC, Intel Xeon).", "RPBE single point on a slab in our DFT code, with a search for lower electronic states, 2 runs (140 to 159 atoms): 81 to 122 s each on 16 vCPUs (AMD EPYC).", "rev-vdW-DF2 force constants of an adsorbate by finite differences in our DFT code, 4 runs (159 atoms): 1,573 to 4,035 s each on 16 vCPUs (AMD EPYC, Intel Xeon)."]}